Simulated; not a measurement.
{"formula": "EuMn2O8", "space_group": "P-3m1", "property": "optical response and colour of a metal", "method": {"name": "r²SCAN+rVV10", "program": "dft", "known_error": "In our tests on 21 metals, its reflectance near 633 nm missed the measured one by 4 percentage points in the median, but by 19 to 28 in copper, TiN and AuAl₂, and in an earlier test by 38 in VN."}, "notes": ["The spectrum is that of independent particles, without local fields or spin–orbit coupling. The free electrons' damping isn't calculated, but taken as 0.1 eV. The transitions between bands are smeared by 0.1 eV, and their lifetimes, which would smooth peaks and dips, are left out.", "A reflectance is a flat surface's at normal incidence, and the colour is that of its mirror reflection in daylight. They and ε are means over polarisations. The film is free-standing and has that mean ε, and the sunlight is AM1.5G. The sphere is far smaller than the wavelength, and a value for a range is a mean over photon energy.", "These are the figures of the magnetic order that is given, and can change much with that order. The plasma energy and colour can be far off if the moments are false. Local fields would change ε most for light polarised perpendicular to its layers. r²SCAN+rVV10 misplaces the f levels of Eu, so the transitions from or to them are unreliable.", "The lowest plasmon is taken as the first energy at which ε₁ rises through zero with an ε₂ under 2, or under 5 if that zero is sharp. The strongest peak of energy loss can lie far higher.", "The remaining notes are on the crystal's structure and ground state.", "r²SCAN can make the volume of a compound of divalent Eu 5% too small. It also binds trivalent Eu too weakly, by about 0.6 eV for each Eu atom beyond its usual error, in our test against measurement."], "caution": "The crystal's structure or ground state is in some doubt; see the notes after the results.", "structure": {"cell": {"a": 6.033, "c": 4.902}, "sites": [["Eu", "1a", 0, 0, 0], ["Mn", "2d", "1/3", "2/3", 0.3671], ["O", "2d", "1/3", "2/3", 0.688], ["O", "6i", 0.1869, 0.8131, 0.2611]], "relaxed_in": "r²SCAN+rVV10", "starting_structure": "a guess, made by putting other elements into another crystal's structure, and relaxing or resizing it with learned potentials"}, "values": {"unscreened_plasma_energy_of_free_electrons_eV": 0.85, "polarisation_of_plasmon_and_onset": "none, as they are those of the mean ε", "lowest_plasmon_eV": 7.7, "interband_onset_eV": null, "reflectance_percent": {"450 nm": 32, "550 nm": 27, "633 nm": 22, "650 nm": 21}, "permittivity_at_633_nm": {"ε1": 7.8, "ε2": 0.66}, "interband_ε2": {"0.5 eV": 7.6, "0.75 eV": 5.4, "1 eV": 2.7, "1.25 eV": 1.3, "1.5 eV": 0.85, "2 eV": 0.91, "3 eV": 6.0, "5 eV": 4.0}, "colour_CIELAB": {"L*": 59, "a*": -3, "b*": -6, "C*": 7}, "sunlight_absorbed_by_an_opaque_piece_percent": 78, "daylight_through_a_10_nm_film_percent": 64, "width_of_hyperbolic_range_eV": 0.0, "absorption_of_a_small_sphere_in_water_um2_per_um3": {"400 to 700 nm": 9.8, "700 to 1350 nm": 3.6}, "mean_interband_ε2_from_800_to_2500_nm": 3.1}, "ground_state": {"method": "r²SCAN+rVV10", "program": "dft", "energy_above_hull_meV_per_atom": 207, "magnetic_order": "ferromagnetic"}, "notes_on_the_results": {"notes": ["The free electrons' plasma energy is 0.85 eV (0.8 across c and 0.9 along c). The mean ε₁ first rises through zero at 0.57 eV, but with an ε₂ of 6.3 that is too damped to count as a plasmon. The lowest zero that is sharp, or has little loss, is the plasmon at 7.70 eV. By axis, the lowest plasmons are: 7.59 eV (a zero at 0.58 eV is too damped) across c and none under 8 eV (a zero at 0.11 eV is too damped) along c.", "Up to 8 eV, the mean ε₂ of the transitions between bands has local peaks of 7.8 at 2.8 eV, 5.4 at 4.5 eV and 7.4 at 6.6 eV. It is already over 1 at 0.3 eV, the lowest energy that is looked at, so no onset is given. But it falls under 1 higher up. Counting only energies below 5 eV, it stays there longest from 1.31 eV, and that stretch ends at 2.01 eV. A clear window, in which it stays under 1 just above the plasmon, is looked for only where the plasmon lies under 5 eV.", "Between 0.5 and 5 eV, a small sphere of it in water absorbs with its most prominent peak at 3.28 eV, where its cross-section for each volume is 29 μm² per μm³ and ε is 2.0 + 4.7i for the polarisation that absorbs most. By 5 eV that cross-section has risen further, to 42. The sphere's plasmon needs ε₁ near −3.5 and a small ε₂.", "From 6.71 eV to 7.37 eV, ε₁ is negative for one polarisation and positive for another, and that is the widest of several such stretches. But to count as hyperbolic it has to be larger in size than ε₂ in both, and no such range is 0.05 eV wide. Within that stretch it comes nearest at 6.82 eV, where ε is −1.0 + 6.1i across c and 0.87 + 5.4i along c.", "The remaining notes are on the crystal's structure and ground state.", "The crystal's relaxation moved far from the starting structure.", "Its Eu has a moment of about 6 μB, which marks it as trivalent, or nearly so. The real trivalent ion has no moment in its ground state, since its orbital moment, which is left out here, cancels its spin. r²SCAN+rVV10 also puts its one empty majority-spin 4f level at or just above the Fermi level, which closes any real gap or makes it far too narrow.", "r²SCAN puts europium's filled 4f states too high, which often closes a gap, and then makes its magnetic order unreliable. In that functional the crystal's electrons nearly fill whole bands, so the real one may well be a semiconductor.", "r²SCAN+rVV10 can choose the wrong magnetic order in a metal."]}, "run_times": {"this_property": ["r²SCAN+rVV10 single point with independent-particle optics (11 atoms, 640 k-points, 123 bands, k·p interpolation between the k-points, spin-polarised): 65 s on 16 vCPUs (Intel Xeon)."]}}